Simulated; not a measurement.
{"formula": "RbHgInCl4", "space_group": "P2_1/m", "property": "electric field gradients and quadrupole couplings", "method": {"name": "r²SCAN+rVV10", "program": "dft", "known_error": "These runs use's own PAW data, which differ from the ground state's."}, "notes": ["The gradients are for atoms at rest. Vzz is the tensor's principal value of largest size. A coupling is the size of eQVzz/h, for the isotope's tabulated quadrupole moment Q (Stone, IAEA, INDC(NDS)-0833, 2021). A site's number counts its element's sites in the structure's order.", "Spin–orbit coupling is left out, which can move the gradients at and beside Hg and In. In our tests it moved some heavy elements' by next to nothing, and Bi's in Bi₂Se₃ by over half.", "We haven't compared a gradient at Hg with measurement, so the known error doesn't cover it.", "The remaining notes are on the crystal's structure and ground state.", "The gap of a halide in r²SCAN+rVV10 is typically 25 to 35% too narrow, by our tests."], "caution": "The crystal's structure or ground state is in some doubt; see the notes after the results.", "structure": {"cell": {"a": 8.383, "b": 7.133, "c": 7.651, "beta": 105.01}, "sites": [["Rb", "2e", 0.2182, 0.25, 0.4014], ["Hg", "2e", 0.1956, 0.25, 0.9019], ["In", "2e", 0.6724, 0.25, 0.246], ["Cl", "2e", 0.8548, 0.25, 0.0574], ["Cl", "2e", 0.8635, 0.25, 0.5434], ["Cl", "4f", 0.503, 0.0107, 0.749]], "relaxed_in": "r²SCAN+rVV10", "starting_structure": "a calculated one from the Alexandria database"}, "values": {"sites": {"Rb": {"Vzz_1e21_V_per_m2": -1.86, "asymmetry": 0.12, "isotope": "87Rb", "quadrupole_coupling_size_MHz": 6.01, "highest_NQR_line_MHz": 3.01}, "Hg": {"Vzz_1e21_V_per_m2": 4.86, "asymmetry": 0.38, "Vzz_axis": "at 48° to its shortest bond (to Cl)", "isotope": "201Hg", "quadrupole_coupling_size_MHz": 45.5, "highest_NQR_line_MHz": 23.3}, "In": {"Vzz_1e21_V_per_m2": -8.05, "asymmetry": 0.62, "isotope": "115In", "quadrupole_coupling_size_MHz": 150, "highest_NQR_line_MHz": 24.2}, "Cl1": {"Vzz_1e21_V_per_m2": 18.5, "asymmetry": 0.0, "isotope": "35Cl", "quadrupole_coupling_size_MHz": 36.5, "highest_NQR_line_MHz": 18.3}, "Cl2": {"Vzz_1e21_V_per_m2": 13.3, "asymmetry": 0.18, "isotope": "35Cl", "quadrupole_coupling_size_MHz": 26.3, "highest_NQR_line_MHz": 13.2}, "Cl3": {"Vzz_1e21_V_per_m2": 15.7, "asymmetry": 0.09, "isotope": "35Cl", "quadrupole_coupling_size_MHz": 31.0, "highest_NQR_line_MHz": 15.5}}}, "ground_state": {"method": "r²SCAN+rVV10", "program": "dft", "energy_above_hull_meV_per_atom": 122, "magnetic_order": "none"}, "notes_on_the_results": {"notes": ["The remaining notes are on the crystal's structure and ground state.", "The crystal's relaxation moved far from the starting structure.", "The crystal's strongest bonds, judged by their lengths, formed layers before its relaxation, and now form a three-dimensional network."]}, "run_times": {"this_property": ["r²SCAN+rVV10 single point with electric field gradients (14 atoms, 90 k-points): 24 s on 4 vCPUs (Intel Xeon)."]}}